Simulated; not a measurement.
{"formula": "Y3Mg3RhPt2", "space_group": "P-62m", "property": "Bader charges", "method": {"name": "r²SCAN, with Bader's analysis of the density", "program": "our DFT code", "known_error": "In our tests on over 100 crystals, our DFT code's and VASP's mean charges of an element differed by 0.01 e in the median, and by about 0.3 e at most, in perchlorates, where our DFT code's match a calculation with all the electrons."}, "notes": ["A Bader charge is not an oxidation state: in a salt it's usually smaller, and in an alloy it also counts how the atoms share the space.", "Our own script averages the atoms' charges, and gives any maximum of the density on a bond between two like atoms of a non-metal or metalloid to those atoms.", "Electrons between the atoms, as in an electride, count as an atom's unless the density has a maximum there.", "The values leave out spin–orbit coupling."], "structure": {"cell": {"a": 7.361, "c": 4.039}, "sites": [["Y", "3f", 0.4078, 0, 0], ["Mg", "3g", 0.7573, 0, 0.5], ["Rh", "1a", 0, 0, 0], ["Pt", "2d", "1/3", "2/3", 0.5]], "relaxed_in": "r²SCAN", "starting_structure": "a calculated one from the Open Quantum Materials Database"}, "values": {"mean_charges_e": {"Y": 1.65, "Mg": 1.41, "Rh": -3.54, "Pt": -2.82}, "mean_basin_volumes_Å3": {"Y": 16.3, "Mg": 7.3, "Rh": 42.5, "Pt": 38.1}}, "ground_state": {"method": "r²SCAN", "program": "our DFT code", "energy_above_hull_meV_per_atom": 10, "magnetic_order": "none"}, "repeats": [{"of": "Bader's analysis", "report": ["The program critic2 divided VASP's r²SCAN density of our DFT code's structure among the atoms by Bader's method.", "Bader charges, in e, as each element's mean: Y +1.64, Mg +1.36, Rh −3.45 and Pt −2.77."]}], "run_times": {"this_property": ["Our DFT code, r²SCAN single point with Bader charges (9 atoms, 588 k-points): 30 s on 4 vCPUs (AMD EPYC)."]}}